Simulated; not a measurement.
{"formula": "BaPdGe", "space_group": "P2_13", "property": "pair of antisites", "of": {"defect": "Ge and Pd on each other's sites", "charge": 0}, "method": {"name": "r²SCAN supercell, relaxed in a fixed cell", "program": "dft", "known_error": "It wasn't checked against measurement; in our tests larger cells changed it by up to 0.52 eV, and may change it by more where the two atoms aren't neighbours or leave their sites."}, "notes": ["Two nearby atoms of unlike elements, from among Ba, Ge and Pd, were exchanged in a supercell of 48 atoms that repeats every 11.8 Å, and all atoms were relaxed in the fixed cell."], "caution": "The crystal's structure or ground state is in some doubt; see the notes after the results.", "values": {"energy_to_exchange_two_nearby_atoms_eV": 1.55}, "structure": {"cell": {"a": 6.806}, "sites": [["Ba", "4a", 0.1126, 0.1126, 0.1126], ["Pd", "4a", 0.8424, 0.8424, 0.8424], ["Ge", "4a", 0.409, 0.409, 0.409]], "relaxed_in": "r²SCAN", "starting_structure": "a calculated one, made by putting other elements into a structure from the Materials Project or the Crystallography Open Database and relaxing it with the learned potential PET-OMat"}, "ground_state": {"method": "r²SCAN", "program": "dft", "energy_above_hull_meV_per_atom": 0, "magnetic_order": "none"}, "notes_on_the_results": {"notes": ["The cheapest pair that stays exchanged is Ge–Pd (2.45 Å), whose exchange takes 1.55 eV.", "The mean distance to the atoms that were nearest to each site goes from 2.45 to 2.57 Å with Pd on Ge's site (1 Ge and 2 Pd, which end at 2.39 to 2.68 Å) and from 2.45 to 2.47 Å with Ge on Pd's site (1 Pd and 2 Ge).", "A learned potential (PET-OMat) gave DFT its first guesses, and found no other low minimum by pushing the atoms around this pair, leaving aside any in which it goes back. Also relaxed: Ba–Pd (4.04 Å) from a pushed guess, 4.01 eV higher. Ba–Pd (3.19 Å) and Ba–Pd (3.48 Å) don't count, since on relaxing one of the two atoms goes back to its own site. Further pairs were relaxed only with that potential, which puts Ba–Ge (3.49 Å), Ba–Ge (3.81 Å) and Ba–Ge (3.54 Å) higher, though it can misrank them.", "The remaining notes are on the crystal's structure and ground state.", "Learned potentials relaxed some other structures of this formula and put them higher, and DFT didn't calculate them, so one may still be lower."]}, "run_times": {"this_property": ["The learned potential PET-OMat, relaxations of a supercell with an antisite pair, 2 runs (48 atoms): 31 s (6 defect positions) and 2.0 min (1 defect position) on 16 vCPUs.", "r²SCAN relaxation in a fixed cell, 6 runs (48 atoms, 3×3×3 k-mesh): from 71 s (15 steps) to 4.2 min (18 steps) on 16 vCPUs (AMD EPYC), summing to 13 min.", "r²SCAN single point, 10 runs (48 atoms): from 46 s (3×3×3 k-mesh, spin-polarised) to 4.6 min (5×5×5 k-mesh) on 16 vCPUs, summing to 23 min.", "r²SCAN single point, 2 runs (12 atoms): 15 s (108 k-points) and 30 s (500 k-points) on 4 vCPUs (Intel Xeon).", "Together these used 10 vCPU-hours.", "Its runs, timed or not, include those on the perfect crystal."]}}